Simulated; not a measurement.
{"formula": "Mg2AuSn", "space_group": "P4/mmm", "property": "Mössbauer parameters", "of": {"nucleus": "197Au"}, "method": {"name": "r²SCAN", "program": "dft", "known_error": "Those of linear gold(I) were 11 to 38% too small, and those of square-planar gold(III) up to 1.9 mm/s off, most of all where the measured one is near zero."}, "notes": ["Spin–orbit coupling is left out, which can move the gradients at and beside Au and Sn. In our tests it moved some heavy elements' by next to nothing, and Bi's in Bi₂Se₃ by over half.", "The line was fitted to shifts from −1.47 to +2.45 mm/s, so one outside that range may be further off."], "values": {"sites": {"Au": {"isomer_shift_mm_per_s": null, "quadrupole_splitting_mm_per_s": 1.03, "Vzz_1e21_V_per_m2": 9.68, "asymmetry": 0, "Vzz_axis": "along c"}}}, "structure": {"cell": {"a": 3.274, "c": 7.695}, "sites": [["Mg", "2g", 0, 0, 0.2077], ["Au", "1c", 0.5, 0.5, 0], ["Sn", "1d", 0.5, 0.5, 0.5]], "relaxed_in": "r²SCAN", "starting_structure": "a calculated one from the Alexandria database"}, "ground_state": {"method": "r²SCAN", "program": "dft", "energy_above_hull_meV_per_atom": 86, "magnetic_order": "none"}, "notes_on_the_results": {"notes": ["The parameters are for atoms at rest. Velocities are for the γ ray of 77.3 keV. The splitting has the sign of eQVzz, for the ground level's tabulated quadrupole moment Q of +547 mb (Stone, IAEA, INDC(NDS)-0833, 2021).", "At Au the isomer shift comes out as +5.12 mm/s.", "By Löwdin's projections in the DFT code, Au's d orbitals hold 9.82 electrons, and dxy + dx²−y² − (dxz + dyz)/2 − dz² is 0.00, with z along the axis of Vzz. These counts move charge from anions to cations, so they compare only between sites with like neighbours, and to about 0.03 electron. A positive imbalance makes Vzz more positive, but uneven p orbitals, which aren't counted, often outweigh it.", "The isomer shift is against a source in Pt, from the density at the nucleus by a straight line that is fitted to the measured shifts of 12 sites. It misses those by nearly a fifth of their range, so the shift isn't given as a value."]}, "run_times": {"this_property": ["r²SCAN single point with electric field gradients (4 atoms, 11,560 k-points): 86 s on 4 vCPUs (Intel Xeon).", "r²SCAN single point with electric field gradients on a coarser k-mesh as a check (4 atoms, 4,732 k-points): 36 s on 4 vCPUs (Intel Xeon).", "r²SCAN single point (4 atoms, 2,400 k-points): 13 s on 4 vCPUs (AMD EPYC).", "Together these used 9.0 vCPU-minutes."]}}